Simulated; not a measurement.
{"formula": "Ba5Cr3O12F", "space_group": "P6_3", "property": "band gap", "method": {"name": "HSE06, without phonons or spin–orbit coupling", "program": "dft", "known_error": "In our tests on 44 magnetic insulators of 3d metals, HSE06 missed the measured gap, mostly an edge of absorption, by 0.7 eV on average, and was usually too wide."}, "notes": ["The least direct gap is taken within one spin.", "HSE06's band edges were sought on its k-mesh, at points where the ground state's bands lie at or near their edges, and where its own levels pointed to a narrower gap. So a place that symmetry doesn't fix is usually taken from those bands, and is only rough.", "Coordinates of k are in the reciprocal axes of the conventional cell.", "The remaining notes are on the crystal's structure and ground state.", "r²SCAN+U can choose the wrong magnetic order, or give one to a crystal that really has none.", "With a U, an order of the d orbitals can distort a crystal far more than it really does."], "caution": "The crystal's structure or ground state is in some doubt; see the notes after the results.", "values": {"band_gap_eV": 2.39, "gap_type": "indirect, but nearly direct", "valence_top_at": "K", "conduction_bottom_at": "Γ", "least_direct_gap_eV": 2.41, "least_direct_gap_at": "near k = (0.27, 0.2, 0.29)", "sizes_of_the_largest_moments_within_atomic_spheres_μB": {"Cr": 0.77}}, "structure": {"cell": {"a": 10.4, "c": 7.867}, "sites": [["Ba", "2b", "1/3", "2/3", 0], ["Ba", "2b", "1/3", "2/3", 0.5002], ["Ba", "6c", 0.0153, 0.2554, 0.253], ["Cr", "6c", 0.0334, 0.4018, 0.7539], ["O", "6c", 0.085, 0.34, 0.5815], ["O", "6c", 0.0969, 0.3564, 0.929], ["O", "6c", 0.1259, 0.5907, 0.7496], ["O", "6c", 0.1547, 0.6758, 0.2527], ["F", "2a", 0, 0, 0.2779]], "relaxed_in": "r²SCAN+U (U = 1 eV on Cr)", "starting_structure": "a calculated one from the Materials Project"}, "ground_state": {"method": "r²SCAN+U", "program": "dft", "energy_above_hull_meV_per_atom": 0, "band_gap_eV": 0.64, "magnetic_order": "ferromagnetic", "kind_of_order_is_decided_in_this_method": false}, "notes_on_the_results": {"notes": ["Both edges belong to the majority spin.", "The remaining notes are on the crystal's structure and ground state.", "The crystal's relaxation began in space group P6_3/m with 42 atoms in the primitive cell, and didn't keep that symmetry.", "The magnetic order is undecided, since the lowest states are too close to rank with confidence."]}, "run_times": {"this_property": ["HSE06 single point with band energies (42 atoms, 12 k-points, bands at 6 k-points, spin-polarised): 3.1 min on 32 vCPUs (AMD EPYC)."]}}